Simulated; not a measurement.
{"formula": "NiRh4Ir4", "space_group": "I4/mmm", "property": "altermagnetism and spin splitting", "method": {"name": "r²SCAN", "program": "dft", "known_error": "Its classing of a given order agreed with a second analysis for all 137 antiferromagnets in our tests, so it is as sure as the calculated order and structure."}, "notes": ["The values leave out spin–orbit coupling."], "caution": "The crystal's structure or ground state is in some doubt; see the notes after the results.", "values": {"is_altermagnet": false, "largest_spin_moment_within_a_sphere_μB": 0.46}, "structure": {"cell": {"a": 8.046, "c": 3.786}, "sites": [["Ni", "2a", 0, 0, 0], ["Rh", "8i", 0.3301, 0, 0], ["Ir", "8h", 0.334, 0.334, 0]], "relaxed_in": "r²SCAN", "starting_structure": "a calculated one from the Alexandria database"}, "ground_state": {"method": "r²SCAN", "program": "dft", "energy_above_hull_meV_per_atom": 20, "magnetic_order": "antiferromagnetic", "kind_of_order_is_decided_in_this_method": false}, "notes_on_the_results": {"notes": ["In the calculated order, spins are parallel out to 3.79 Å, and opposed in all of the Ni–Ni pairs at 6.00 Å and in none at 7.57 Å. The real crystal's pattern can be another.", "It isn't an altermagnet, since a translation takes one spin's atoms to the other's, which makes the two spins' bands the same at every k-point. None of the orders that were searched is one.", "The remaining notes are on the crystal's structure and ground state.", "The magnetic order is undecided, since the lowest states are too close to rank with confidence. DFT often gives a metal weak moments that the real one lacks, so this one's may not be real."]}}